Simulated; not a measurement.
{"formula": "Co3Al2Si3O12", "space_group": "Ia-3d", "property": "the elastic constants, and the bulk, shear and Young's moduli, in a hybrid", "method": {"name": "small strains in a hybrid, starting from the crystal as relaxed in HSEsol", "program": "dft", "run_in": "HSEsol", "as_run": ["The DFT code strained the relaxed crystal in HSEsol. Its stresses aren't corrected for its coarse k-mesh, since we make no such correction for a magnetic insulator."], "in_general": "The crystal is strained slightly along each independent direction, in the hybrid that relaxed it and its own magnetic order. Each cell's atoms are relaxed on a coarse k-mesh, and r²SCAN's change of stress on a fine one corrects for that, except in a magnetic or correlated insulator, or where a strain nearly closes r²SCAN's gap. The moduli are Hill's means at 0 K. The DFT code relaxes the crystal and each strained cell's atoms, and gives the stresses. Our own scripts combine them and fit the constants."}, "notes": ["The DFT code strained the relaxed crystal in HSEsol. Its stresses aren't corrected for its coarse k-mesh, since we make no such correction for a magnetic insulator."], "values": {"bulk_modulus_in_GPa": 194, "shear_modulus_in_GPa": 95, "Young's_modulus_in_GPa": 246}, "structure": {"cell": {"a": 11.356}, "sites": [["Co", "24c", 0.125, 0, 0.25], ["Al", "16a", 0, 0, 0], ["Si", "24d", 0.375, 0, 0.25], ["O", "96h", 0.0335, 0.0524, 0.6529]], "relaxed_in": "HSEsol", "starting_structure": "a measured one from the Crystallography Open Database"}, "notes_on_the_results": {"notes": ["Elastic constants in GPa (atoms relaxed under strains of about 1%): C₁₁ = 326, C₁₂ = 128, C₄₄ = 92.9.", "A polycrystal, by Hill's mean: bulk modulus 194 GPa, shear modulus 95.3 GPa, Young's modulus 246 GPa, Poisson's ratio 0.29."]}, "run_times": {"this_calculation": ["HSEsol relaxation in a fixed cell for the elastic constants, 3 runs (80 atoms, 2 k-points, spin-polarised): from 18 min (7 steps) to 67 min (10 steps) on 16 vCPUs, summing to 1.7 h."]}}